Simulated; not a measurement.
{"formula": "Sc4Mn2Ga3C3", "space_group": "C2/c", "property": "magnetic ground state among collinear orders", "method": {"name": "r²SCAN", "program": "dft", "known_error": "On metals of V to Ni other than oxides and halides in our tests, it told rightly whether a magnet has a net moment or is an antiferromagnet in 82 of 96, made strong magnets' net moments 14% too large on average, and gave moments to 13 of 22 that have no magnetic order. Its competing phases and elements may have used any of our builds. Put on one zero, their energies agreed within 0.13 meV per atom in nine of ten, but about one magnetic run in fifty ended in another state."}, "notes": ["The moments are spins alone, and a site's is that within a sphere whose radius is about 0.4 of its atom's shortest bond.", "A label such as Ga1 counts that element's sites, in the structure's order.", "Plain r²SCAN's moments in the antiferromagnetic metals that we tested were about right where the measured ones are large, but 1 to 2 μB too high where those are about 2 μB or less. Plain r²SCAN also gives moments, small or large, to many metals that have no magnetic order."], "caution": "Some of these results are doubtful; see the notes after them.", "values": {"magnetic_order": "antiferromagnetic", "kind_of_order_is_decided_in_this_method": true, "net_moment_μB_per_formula_unit": 0.0, "site_moments_μB": {"Mn": [2.53, -2.53], "Ga1": [0.06, -0.06], "Ga2": [0.06, -0.06]}, "list_of_orders": [{"order": "the ground state's order (spins opposed in all of the Mn–Mn pairs at 2.76 Å, all at 4.28 Å and none at 4.55 Å)", "energy_meV_per_magnetic_atom": -169}, {"order": "spins opposed in all of the Mn–Mn pairs at 2.76 Å, all at 4.28 Å and all at 4.55 Å", "energy_meV_per_magnetic_atom": -152}, {"order": "spins opposed in all of the Mn–Mn pairs at 2.76 Å, half at 4.28 Å and all at 4.55 Å", "energy_meV_per_magnetic_atom": -86}, {"order": "spins opposed in all of the Mn–Mn pairs at 2.76 Å, none at 4.28 Å and none at 4.55 Å", "energy_meV_per_magnetic_atom": -74}, {"order": "parallel spins", "energy_meV_per_magnetic_atom": 0}]}, "structure": {"cell": {"a": 9.531, "b": 5.517, "c": 13.717, "beta": 103.57}, "sites": [["Sc", "8f", 0.116, 0.0776, 0.0944], ["Sc", "8f", 0.2152, 0.0851, 0.4057], ["Mn", "8f", 0.0608, 0.4139, 0.925], ["Ga", "4e", 0, 0.8536, 0.25], ["Ga", "8f", 0.1356, 0.4467, 0.2475], ["C", "4c", 0.25, 0.25, 0], ["C", "8f", 0.0786, 0.2639, 0.4998]], "relaxed_in": "r²SCAN", "starting_structure": "a calculated one from the Open Quantum Materials Database"}, "ground_state": {"method": "r²SCAN", "program": "dft", "energy_above_hull_meV_per_atom": 27}, "notes_on_the_results": {"notes": ["By their coarse meshes of k-points, the list's energies can be several meV off.", "Spins are opposed in all of the Mn–Mn pairs at 2.76 Å. The spins form (001) layers 2.0 to 4.7 Å apart, two up and two down.", "This is the lowest state found from 12 collinear starts. The list's distances and energies, per Mn, are from rougher runs with fewer k-points, on the structure relaxed from parallel spins. With the two compared states relaxed and with the full k-points, this state lies 204 meV per Mn below parallel spins. The list leaves out further states, from −69 up."]}}